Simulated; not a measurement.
{"formula": "Ni2Rh9Pt", "space_group": "P4/mmm", "property": "altermagnetism and spin splitting", "method": {"name": "r²SCAN", "program": "dft", "known_error": "Its classing of a given order agreed with a second analysis for all 137 antiferromagnets in our tests, so it is as sure as the calculated order and structure."}, "notes": ["These values belong to the calculated collinear order, which may well not be the real one, and another order would have others.", "The values leave out spin–orbit coupling.", "The remaining notes are on the crystal's structure and ground state.", "r²SCAN can give a metal moments that are too large, or that the real one lacks, and can choose the wrong order."], "caution": "The crystal's structure or ground state is in some doubt; see the notes after the results.", "structure": {"cell": {"a": 3.782, "c": 11.313}, "sites": [["Ni", "2g", 0, 0, 0.3362], ["Rh", "1c", 0.5, 0.5, 0], ["Rh", "2e", 0, 0.5, 0.5], ["Rh", "2h", 0.5, 0.5, 0.3359], ["Rh", "4i", 0, 0.5, 0.1727], ["Pt", "1a", 0, 0, 0]], "relaxed_in": "r²SCAN", "starting_structure": "a calculated one from the Alexandria database"}, "values": {"is_altermagnet": false, "largest_spin_moment_within_a_sphere_μB": 1.04}, "ground_state": {"method": "r²SCAN", "program": "dft", "energy_above_hull_meV_per_atom": 41, "magnetic_order": "antiferromagnetic", "kind_of_order_is_decided_in_this_method": false}, "notes_on_the_results": {"notes": ["In the calculated order, spins are parallel out to 7.56 Å, and opposed in all of the Rh3–Rh3 pairs at 7.60 Å and in all of the Ni–Ni pairs at 7.61 Å. That leaves out the Rh atoms with smaller moments. An element's sites are numbered as they come in the structure. The real crystal's pattern can be another.", "It isn't an altermagnet, since a translation takes one spin's atoms to the other's, which makes the two spins' bands the same at every k-point. None of the orders that were searched is one.", "The remaining notes are on the crystal's structure and ground state.", "The magnetic order is undecided, since the lowest states are too close to rank with confidence."]}}